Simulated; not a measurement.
{"formula": "Ca3Cu2Zn2Bi4", "space_group": "P-3m1", "property": "band gap", "method": {"name": "HSE06, without phonons or spin–orbit coupling, but for the values that name the coupling", "program": "dft", "known_error": "In our tests HSE06 closed several narrow gaps, of up to 0.3 eV, and an optical one of 0.75 eV. A zero can also be false where the real crystal has a lower symmetry."}, "values": {"band_gap_eV": 0.0, "band_gap_with_spin_orbit_eV": 0.0}, "structure": {"cell": {"a": 4.543, "c": 15.679}, "sites": [["Ca", "1a", 0, 0, 0], ["Ca", "2c", 0, 0, 0.2613], ["Cu", "2d", "1/3", "2/3", 0.1389], ["Zn", "2d", "1/3", "2/3", 0.5623], ["Bi", "2d", "1/3", "2/3", 0.3818], ["Bi", "2d", "1/3", "2/3", 0.8708]], "relaxed_in": "r²SCAN+rVV10", "starting_structure": "a calculated one from the Alexandria database"}, "ground_state": {"method": "r²SCAN+rVV10", "program": "dft", "energy_above_hull_meV_per_atom": 86, "band_gap_eV": 0.0, "band_gap_with_spin_orbit_eV": 0.0, "magnetic_order": "none"}, "notes_on_the_results": {"notes": ["The valence and conduction bands overlap, by at least 0.20 eV.", "When HSE06 is made self-consistent with spin–orbit coupling, any gap is still under 0.05 eV."]}, "run_times": {"this_property": ["HSE06 single point with band energies (11 atoms, 72 k-points, bands at 2 k-points): 40 s on 16 vCPUs (AMD EPYC).", "HSE06+SOC single point (11 atoms, 72 k-points): 2.8 min on 32 vCPUs (Intel Xeon).", "Together these used 1.7 vCPU-hours."]}}